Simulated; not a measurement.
{"formula": "Sc2Rh3In", "space_group": "P-3m1", "property": "electron–phonon coupling and superconductivity", "method": {"name": "Harmonic phonons and their coupling to the electrons by linear response in r²SCAN, without spin–orbit coupling, and then the isotropic Eliashberg equations, with an assumed μ* of 0.13, the conventional value (arXiv:cond-mat/9604124), which we take at the phonons' root mean square energy", "program": "dft", "known_error": "In our tests on 39 superconductors it gave 0.3 to 5.5 times the measured transition temperature, and typically 1.3 times, on 20 its λ was typically 1.5 times the value inferred from experiment, and a few metals that hardly superconduct, or don't, got transitions of up to 12 K."}, "notes": ["The mesh of phonons stands for a supercell 11 Å wide. The electrons' smearing of 0.4 eV, with which the phonons were calculated, can hide a weak charge-density wave. For the sums over the Fermi surface, the phonons and their coupling were interpolated onto a much denser mesh.", "A transition temperature of zero means that none was found down to 0.1 K."], "structure": {"cell": {"a": 4.53, "c": 11.069}, "sites": [["Sc", "1a", 0, 0, 0], ["Sc", "1b", 0, 0, 0.5], ["Sc", "2d", "1/3", "2/3", 0.1722], ["Rh", "2c", 0, 0, 0.2467], ["Rh", "2d", "1/3", "2/3", 0.4183], ["Rh", "2d", "1/3", "2/3", 0.9196], ["In", "2d", "1/3", "2/3", 0.6673]], "relaxed_in": "r²SCAN", "starting_structure": "a calculated one from the Alexandria database"}, "values": {"electron_phonon_coupling_lambda": 0.07, "lambda_by_the_element_that_moves": {"Sc": 0.02, "Rh": 0.04, "In": 0.01}, "three_lowest_branches_share_of_lambda_percent": 15, "most_strongly_coupled_share_of_the_zone_that_gives_half_of_lambda_percent": 35, "superconducting_temperature_K": 0.0, "superconducting_temperature_at_other_mu_star_K": {"0.10": 0, "0.16": 0}, "superconducting_temperature_anisotropic_K": 0.0, "sommerfeld_coefficient_with_phonon_enhancement_mJ_per_K2_per_mol_of_formula_units": 2.8, "states_of_both_spins_at_fermi_level_per_eV_per_atom": 0.18, "plasma_energy_eV": 2.2, "root_mean_square_fermi_speed_1e6_m_per_s": 0.4, "coupling_weighted_logarithmic_mean_phonon_energy_meV": 17, "coupling_weighted_root_mean_square_phonon_energy_meV": 21, "lambda_times_mean_square_phonon_energy_meV2": 31, "phonon_energy_below_which_half_of_lambda_lies_meV": 18, "highest_phonon_energy_meV": 38}, "ground_state": {"method": "r²SCAN", "program": "dft", "energy_above_hull_meV_per_atom": 8, "magnetic_order": "none"}, "notes_on_the_results": {"notes": ["With an eighth of the points on the mesh for the Fermi surface, λ comes out 13% lower. That is usually mostly the coarser mesh's own error, and no error bar. The density of states on the mesh for the Fermi surface is 4% below the converged one, so λ is probably about as much too low. The figure that is given for the states at the Fermi level is the converged one, and not the mesh's. The phonons' own mesh wasn't refined. The phonons were calculated directly at none of the wavevectors that would double the primitive cell, so an instability there could be missed."]}, "run_times": {"this_property": ["r²SCAN single point, 2 runs (12 atoms): 5 s (50 k-points) and 55 s (605 k-points) on 4 vCPUs (AMD EPYC).", "r²SCAN relaxation (12 atoms, 243 k-points, 2 steps): 8 s on 4 vCPUs (AMD EPYC 9R45).", "r²SCAN DFPT electron–phonon coupling with its ground state, Boltzmann resistivity and Eliashberg equations (12 atoms, 243 k-points, 9-point q-mesh, 4,608-point fine k- and q-mesh): 57 min on 60 vCPUs (AMD EPYC).", "Together these used 57 vCPU-hours."]}}